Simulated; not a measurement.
{"formula": "CaIrSb2", "space_group": "P4/nmm", "property": "Mössbauer parameters", "of": {"nucleus": "193Ir"}, "method": {"name": "r²SCAN", "program": "dft", "known_error": "These runs use's own PAW data, which differ from the ground state's."}, "notes": ["Spin–orbit coupling is left out, which can move the gradients at and beside Ir and Sb. In our tests it moved some heavy elements' by next to nothing, and Bi's in Bi₂Se₃ by over half."], "values": {"sites": {"Ir": {"isomer_shift_mm_per_s": -0.92, "quadrupole_splitting_mm_per_s": -0.61, "Vzz_1e21_V_per_m2": -3.95, "asymmetry": 0, "Vzz_axis": "along c"}}}, "structure": {"origin_choice": 2, "cell": {"a": 4.315, "c": 10.175}, "sites": [["Ca", "2c", 0.25, 0.25, 0.2543], ["Ir", "2a", 0.75, 0.25, 0], ["Sb", "2b", 0.75, 0.25, 0.5], ["Sb", "2c", 0.25, 0.25, 0.8497]], "relaxed_in": "r²SCAN", "starting_structure": "a calculated one from the Alexandria database"}, "ground_state": {"method": "r²SCAN", "program": "dft", "energy_above_hull_meV_per_atom": 112, "magnetic_order": "none"}, "notes_on_the_results": {"notes": ["The parameters are for atoms at rest. Velocities are for the γ ray of 73 keV. The splitting has the sign of eQVzz, for the ground level's tabulated quadrupole moment Q of +751 mb (Stone, IAEA, INDC(NDS)-0833, 2021).", "By Löwdin's projections in the DFT code, Ir's d orbitals hold 8.19 electrons, and dxy + dx²−y² − (dxz + dyz)/2 − dz² is −0.17, with z along the axis of Vzz. These counts move charge from anions to cations, so they compare only between sites with like neighbours, and to about 0.03 electron. A positive imbalance makes Vzz more positive, but uneven p orbitals, which aren't counted, often outweigh it.", "The isomer shift is against Ir metal, from the density at the nucleus by a straight line that is fitted to the measured shifts of 7 sites. So few sites make the known error itself unsure, and five of them are complex ions, which we calculated in salts of our own choice."]}, "run_times": {"this_property": ["r²SCAN single point with electric field gradients (8 atoms, 2,048 k-points): 48 s on 4 vCPUs (Intel Xeon).", "r²SCAN single point with electric field gradients on a coarser k-mesh as a check (8 atoms, 968 k-points): 42 s on 4 vCPUs (Intel Xeon).", "r²SCAN single point (8 atoms, 486 k-points): 17 s on 4 vCPUs (AMD EPYC).", "Together these used 7.1 vCPU-minutes."]}}